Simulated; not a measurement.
{"what": "the Si 2p and O 1s XPS lines at a defect", "defect": "a vacancy of O", "place": "3.3 Å into the amorphous SiO₂ from interface 2, orthorhombic Hf₀.₅Zr₀.₅O₂(100) over amorphous SiO₂", "stack": "orthorhombic Hf₀.₅Zr₀.₅O₂(100) on amorphous SiO₂", "series": ["XPS lines: the O vacancy in a stack of orthorhombic Hf₀.₅Zr₀.₅O₂(100) on amorphous SiO₂, by its depth at interface 2, orthorhombic Hf₀.₅Zr₀.₅O₂(100) over amorphous SiO₂"], "model": "The clean cell has 261 atoms and is 11.3 × 11.3 Å in the plane. It repeats 13 Å of orthorhombic Hf₀.₅Zr₀.₅O₂ and 13 Å of amorphous SiO₂, with no vacuum. The periodic stack has 13 Å of orthorhombic Hf₀.₅Zr₀.₅O₂(100), at its own lattice, and 13 Å of amorphous SiO₂, with two abrupt interfaces and no hydrogen. The crystal's longest axis is normal to the interfaces, so it is polarised along them, and not across them. The glass was melted and quenched between the crystal's faces, with springs to keep the crystal whole, on the learned potential NEP89, and then annealed on the learned potential PET-MAD, while a restraint kept the layers from polarising along the normal. This one was chosen from 8 that r²SCAN relaxed, by their energies, gaps, built-in fields and odd coordinations. It was made with Hf, of which Zr then replaced half, in an ordered pattern. r²SCAN aged it by keeping whichever of 252 local disturbances lowered it, and relaxed its atoms and its period. It is one model of many possible local structures.", "method": "XPS binding energies by ΔSCF in VASP 6.6.1, with plane waves to 420 eV and PAW potentials, in the screened hybrid HSE06, the meta-GGA r²SCAN and the GGA PBEsol, each self-consistent. A binding energy is the total energy with one core electron taken from one atom, less the ground state's, with the atoms held. The valence electrons relax about the hole. The hole is spherical and has no spin, and the other core electrons are frozen, so there are no multiplets, spin–orbit splittings, satellites or widths. The structures were relaxed beforehand in our DFT code's HSE06. The runs have the one k-point (¼, ¼, ¼). The electron leaves the cell, and the hole's periodic images are removed by this study's own solution of Komsa and Pasquarello's model, with the layers' calculated optical permittivities. That leaves a lone hole at its nearest interface, with the thick layer on each side going on for ever, and with any layer of under 8.5 Å between them as it is. No layer has free carriers. The defect has the lowest form that a search found near its site, from starts that were built by rule or proposed by learned potentials. It's named as it was built, and its bonds show what it became. Only a few of the added and near atoms have a hole. Most near ones were picked for a bond to an added atom or for the largest change of their potential in our DFT code, so they aren't typical. Each charge has the spin that a search for lower electronic states found in our DFT code, and keeps it with the hole. Of the charges that stayed at the defect, those given are up to three that HSE06 has lowest as the Fermi level crosses the gap of orthorhombic Hf₀.₅Zr₀.₅O₂, with the one at its top, and the neutral one of a bare O vacancy. None under −4 was tried, and those over +4 only for some impurities and added protons. The defect's own images are removed by that model too, with static permittivities, and its cell is lined up with the clean stack at the far atoms. The PAW files are Hf_sv_GW, O, Si_GW and Zr_sv. VASP's warning from BRMIX comes once, as a charged cell's run starts from neutral atoms' densities, and is harmless there. Where mixing didn't settle, a run went on by direct minimisation, and any error from FEXCP is that first try's.", "known_errors": "Against measurements, this study's HSE06 values (r²SCAN's at metals) were off on average by 0.32 eV (28.4%) in 55 shifts of atoms at interfaces or defects (with the right sign in 50 of the 51 of 0.3 eV or more), 0.33 eV (12.1%) in 16 shifts between layers (with the right sign in 16 of the 16 of 0.3 eV or more) and 0.42 eV (42% of a typical shift of 1 eV) in 38 lines counted from another element's or from a metal's Fermi level. Our marks are 25% with nine right signs in ten for each of the first two groups, and 0.5 eV for the third. By those, the first misses. Without GeO₂'s values, whose miss led us to change Ge's PAW file, the first group was 0.29 eV (26.6%) off, and the first misses. 49 more measured values have no calculated one. A measured peak's assignment to a bonding is itself often inferred, and some were measured on another shell, as Ga's and Ge's 3d. Of the shifts in the first two groups, Si's 36 were 0.20 eV (10.8%) off; O's 12 were 0.50 eV (32.1%) off. As a test of the frozen core, HSE06's shifts between gas molecules were set against all-electron ΔSCF in PySCF: Si 2p was, on average over 5 shifts, 0.26 eV (12%) too large; O 1s was, on average over 15 shifts, 0.02 eV (1%) off. In r²SCAN, a cell of twice the area moved six shifts in three clean stacks by up to 0.04 eV (4% of a shift of 1 eV), and a 4 × 4 mesh of k-points by up to 0.01. A shift between two layers includes this model's interface dipole. Its error can only be judged from the band offsets, which have the functional's own error too. Over this study's defects the size checks average 0.02, 0.03 and 0.07 eV at charges 0, ±1 and ±2 (about 9, 3 and 6% of the initial-state changes), though far-reaching forms have none. At ±3 and ±4, where few have one, the correction for the defect's images averages 0.4 eV (25%). No higher charge has one, so those are the least sure. ", "notes": ["No value is given where a run didn't converge or gave no result. That is so in HSE06 and PBEsol for Si184 in charge +2.", "No value is given where the hole pulls an empty level under the filled ones, and draws electrons into it, which sudden photoemission need not do. That is so in r²SCAN for Si184 in charge +2."], "conventions": "A shift is positive where the binding energy is higher, and counts from a layer's mean line in the clean stack: Si 2p from that of the amorphous SiO₂ and O 1s from that of the orthorhombic Hf₀.₅Zr₀.₅O₂. A mean line is that of the layer's regular inner atoms, with their mean initial state and the mean screening of up to three of them. A shift's initial-state part is that of the core's Kohn–Sham level in the ground state, and its final-state part is the rest, which comes from how the hole is screened. Each binding energy is calculated as a difference from the same line in a gas, and put on an absolute scale by the measured Si 2p at 107.3 eV in SiH₄ (as given in Ozaki, arXiv:1607.05544, 2016) and O 1s at 539.9 eV in H₂O (as given in Huang, J. Chem. Theory Comput., 20, 7990, 2024). A shift uses no measured value. The valence edge of orthorhombic Hf₀.₅Zr₀.₅O₂ is its bulk's, at the layer's middle in the clean stack, in each functional's own bands, and a crystal's includes spin–orbit coupling. Its distance from this cell's last filled level is our DFT code's, with r²SCAN's for PBEsol. A measurement from the Fermi level is higher by that level's height over the edge. An IAO charge is an atom's charge in our DFT code's intrinsic atomic orbitals, in HSE06, without the hole. Atoms keep their numbers in the clean stack. A depth counts from the plane that divides two layers, which an interface's own atoms can lie on either side of. Interface 1 is orthorhombic Hf₀.₅Zr₀.₅O₂(100) under amorphous SiO₂. Interface 2 is orthorhombic Hf₀.₅Zr₀.₅O₂(100) over amorphous SiO₂. Added atoms follow the last. A change is an atom's binding energy with the defect, less its own in the clean stack. Places in Å count from the defect's centre, with z across the layers. In the model of the images the defect is three Gaussian charges of either sign, at that centre and 4 Å above and below it, which add up to its own and are fitted to the far atoms' levels. A size check is what a cell of twice the area, relaxed again, would add to a line's initial-state part, going by the potential at that atom in our DFT code's HSE06. The values don't include it.", "mean_lines_of_the_clean_stack": [{"line": "O 1s", "layer": "orthorhombic Hf₀.₅Zr₀.₅O₂", "inner_atoms": 46, "of_which_a_hole_counts_in_the_mean": 3, "shift_eV": "the zero", "O 1s binding energy from the valence edge of orthorhombic Hf₀.₅Zr₀.₅O₂, eV": {"HSE06": 527.29, "r²SCAN": 527.99, "PBEsol": 528.4}, "standard_deviation_of_their_initial_state_shifts_in_PBEsol_eV": 0.2, "slope_of_the_layer's_initial_state_shifts_along_z_in_PBEsol_eV_per_nm": 0.14, "part of the line that is screening by the other layers, in the continuum model, eV": 0.05}, {"line": "Si 2p", "layer": "amorphous SiO₂", "inner_atoms": 22, "of_which_a_hole_counts_in_the_mean": 3, "shift_eV": "the zero", "Si 2p binding energy from the valence edge of orthorhombic Hf₀.₅Zr₀.₅O₂, eV": {"HSE06": 100.08, "r²SCAN": 100.8, "PBEsol": 100.9}, "standard_deviation_of_their_initial_state_shifts_in_PBEsol_eV": 0.19, "slope_of_the_layer's_initial_state_shifts_along_z_in_PBEsol_eV_per_nm": -0.28, "part of the line that is screening by the other layers, in the continuum model, eV": -0.11}, {"line": "O 1s", "layer": "amorphous SiO₂", "inner_atoms": 40, "of_which_a_hole_counts_in_the_mean": 3, "shift_eV": {"HSE06": 1.84, "r²SCAN": 1.93, "PBEsol": 1.84}, "O 1s binding energy from the valence edge of orthorhombic Hf₀.₅Zr₀.₅O₂, eV": {"HSE06": 529.13, "r²SCAN": 529.92, "PBEsol": 530.24}, "standard_deviation_of_their_initial_state_shifts_in_PBEsol_eV": 0.16, "slope_of_the_layer's_initial_state_shifts_along_z_in_PBEsol_eV_per_nm": -0.28, "part of the line that is screening by the other layers, in the continuum model, eV": -0.11}], "the_same_atoms_in_the_clean_stack": [{"atom": "Si184", "place": "3.4 Å into the amorphous SiO₂ from interface 2", "bonds_angstrom": {"O221": 1.585, "O140": 1.604, "O133": 1.613, "O258": 1.621}, "iao_charge": 1.86, "Si 2p shift, eV": {"HSE06": 0.08, "r²SCAN": 0.06, "PBEsol": 0.07}, "parts_of_PBEsol's_shift_eV": {"initial_state": 0.11, "final_state": -0.04}}, {"atom": "Si161", "place": "4.1 Å into the amorphous SiO₂ from interface 2", "bonds_angstrom": {"O260": 1.589, "O207": 1.602, "O133": 1.614, "O219": 1.623}, "iao_charge": 1.84, "Si 2p shift, eV": {"HSE06": -0.22, "r²SCAN": -0.23, "PBEsol": -0.22}, "parts_of_PBEsol's_shift_eV": {"initial_state": -0.16, "final_state": -0.06}}, {"atom": "O189", "place": "5.4 Å into the amorphous SiO₂ from interface 2", "bonds_angstrom": {"Si180": 1.617, "Si183": 1.618}, "bond_angles_degrees": [161], "iao_charge": -0.92, "O 1s shift, eV": {"HSE06": 2.0, "r²SCAN": 2.09, "PBEsol": 1.99}, "parts_of_PBEsol's_shift_eV": {"initial_state": 0.23, "final_state": 1.76}}], "with_the_defect": [{"charge": "+2", "net_spin_moment_mu_B": 0, "Fermi levels at which our DFT code's HSE06 has it lowest of the charges that stayed at the defect, in eV over the valence edge of orthorhombic Hf₀.₅Zr₀.₅O₂ where that layer comes nearest, in a gap of 5.57 eV": [0.0, 1.48], "place": "3.3 Å into the amorphous SiO₂ from interface 2", "new_bonds_angstrom": {"Si161–O189": 1.82}, "atoms_with_a_hole": [{"atom": "Si184", "which": "2.2 Å from the defect's centre", "place": "3.4 Å into the amorphous SiO₂ from interface 2", "bonds_angstrom": {"O140": 1.541, "O221": 1.545, "O258": 1.551}, "bond_angles_degrees": [116, 118, 126], "iao_charge": 1.94, "size_check_eV": 0.05}, {"atom": "Si161", "which": "2.8 Å from the defect's centre", "place": "4.6 Å into the amorphous SiO₂ from interface 2", "bonds_angstrom": {"O260": 1.563, "O219": 1.577, "O207": 1.611, "O189": 1.817}, "iao_charge": 1.83, "Si 2p shift, eV": {"HSE06": 1.86, "r²SCAN": 1.79, "PBEsol": 1.7}, "parts_of_PBEsol's_shift_eV": {"initial_state": 1.84, "final_state": -0.14}, "change_eV": {"HSE06": 2.07, "r²SCAN": 2.01, "PBEsol": 1.92}, "parts_of_PBEsol's_change_eV": {"initial_state": 2.0, "final_state": -0.08}, "size_check_eV": 0.06}, {"atom": "O189", "which": "4.5 Å from the defect's centre", "place": "5.1 Å into the amorphous SiO₂ from interface 2", "bonds_angstrom": {"Si183": 1.752, "Si180": 1.772, "Si161": 1.817}, "bond_angles_degrees": [84, 137, 138], "iao_charge": -0.85, "O 1s shift, eV": {"HSE06": 4.91, "r²SCAN": 4.93, "PBEsol": 4.73}, "parts_of_PBEsol's_shift_eV": {"initial_state": 3.35, "final_state": 1.38}, "change_eV": {"HSE06": 2.91, "r²SCAN": 2.85, "PBEsol": 2.74}, "parts_of_PBEsol's_change_eV": {"initial_state": 3.12, "final_state": -0.38}, "size_check_eV": 0.09}], "near_atoms_angstrom": {"Si184": [2.06, 0.72, -0.1], "O221": [1.98, -0.35, -1.21], "O207": [-0.51, -2.41, -1.01], "O260": [-2.6, -0.9, -0.14], "O140": [1.7, 2.21, -0.25], "Si161": [-1.88, -1.63, -1.32], "O258": [2.51, 0.26, 1.31], "O219": [-1.69, -0.83, -2.67], "O191": [-0.54, 3.04, -1.25], "O198": [-2.32, 2.53, 0.53], "O208": [-2.44, 0.61, 2.44], "O259": [-2.48, 1.51, -2.08], "Si152": [-2.11, 2.73, -1.06], "O261": [1.04, -0.05, 3.46], "Si174": [2.24, 0.82, 2.85], "O206": [-0.27, 1.37, -3.45], "Si157": [0.91, 3.54, -0.84], "O189": [-2.56, -3.24, -1.81]}, "PBEsol's initial-state changes of the near atoms' lines, with no hole, eV": {"Si184 2p": 2.77, "O221 1s": 2.76, "O207 1s": 1.69, "O260 1s": 1.78, "O140 1s": 2.53, "Si161 2p": 2.0, "O258 1s": 2.25, "O219 1s": 1.59, "O191 1s": 1.21, "O198 1s": 0.65, "O208 1s": 0.34, "O259 1s": 0.96, "Si152 2p": 0.9, "O261 1s": 0.46, "Si174 2p": 0.7, "O206 1s": 1.1, "Si157 2p": 1.39}}, {"charge": "0", "net_spin_moment_mu_B": 0, "Fermi levels at which our DFT code's HSE06 has it lowest of the charges that stayed at the defect, in eV over the valence edge of orthorhombic Hf₀.₅Zr₀.₅O₂ where that layer comes nearest, in a gap of 5.57 eV": [1.49, 5.57], "place": "3.3 Å into the amorphous SiO₂ from interface 2", "new_bonds_angstrom": {"Si161–Si184": 2.42}, "atoms_with_a_hole": [{"atom": "Si184", "which": "1.3 Å from the defect's centre", "place": "3.5 Å into the amorphous SiO₂ from interface 2", "bonds_angstrom": {"O221": 1.601, "O140": 1.621, "O258": 1.636, "Si161": 2.421}, "iao_charge": 1.42, "Si 2p shift, eV": {"HSE06": -0.5, "r²SCAN": -0.57, "PBEsol": -0.47}, "parts_of_PBEsol's_shift_eV": {"initial_state": 0.02, "final_state": -0.49}, "change_eV": {"HSE06": -0.58, "r²SCAN": -0.63, "PBEsol": -0.54}, "parts_of_PBEsol's_change_eV": {"initial_state": -0.09, "final_state": -0.45}, "size_check_eV": 0.0}, {"atom": "Si161", "which": "1.4 Å from the defect's centre", "place": "4.1 Å into the amorphous SiO₂ from interface 2", "bonds_angstrom": {"O260": 1.609, "O207": 1.617, "O219": 1.639, "Si184": 2.421}, "iao_charge": 1.39, "Si 2p shift, eV": {"HSE06": -0.85, "r²SCAN": -0.91, "PBEsol": -0.8}, "parts_of_PBEsol's_shift_eV": {"initial_state": -0.28, "final_state": -0.52}, "change_eV": {"HSE06": -0.63, "r²SCAN": -0.68, "PBEsol": -0.58}, "parts_of_PBEsol's_change_eV": {"initial_state": -0.12, "final_state": -0.46}, "size_check_eV": 0.0}, {"atom": "O189", "which": "4.9 Å from the defect's centre", "place": "5.3 Å into the amorphous SiO₂ from interface 2", "bonds_angstrom": {"Si183": 1.622, "Si180": 1.624}, "bond_angles_degrees": [160], "iao_charge": -0.91, "O 1s shift, eV": {"HSE06": 1.97, "r²SCAN": 2.06, "PBEsol": 1.96}, "parts_of_PBEsol's_shift_eV": {"initial_state": 0.24, "final_state": 1.72}, "change_eV": {"HSE06": -0.03, "r²SCAN": -0.03, "PBEsol": -0.03}, "parts_of_PBEsol's_change_eV": {"initial_state": 0.01, "final_state": -0.04}, "size_check_eV": 0.0}], "near_atoms_angstrom": {"Si184": [1.18, 0.43, -0.18], "Si161": [-0.83, -0.79, -0.76], "O260": [-2.24, -0.5, -0.04], "O140": [1.13, 2.03, -0.37], "O258": [2.01, 0.26, 1.23], "O221": [2.14, -0.29, -1.24], "O207": [-0.58, -2.39, -0.77], "O219": [-0.99, -0.5, -2.37], "O198": [-2.27, 2.59, 0.51], "O208": [-2.38, 0.71, 2.49], "Si174": [2.1, 0.82, 2.71], "Si168": [-1.48, 0.79, -3.18], "O259": [-2.45, 1.61, -2.14], "O261": [0.94, 0.01, 3.54], "Si157": [0.74, 3.51, -0.89], "Si152": [-2.21, 2.85, -1.1], "O191": [-0.77, 3.46, -1.43], "O189": [-2.62, -3.58, -2.03]}, "PBEsol's initial-state changes of the near atoms' lines, with no hole, eV": {"Si184 2p": -0.09, "Si161 2p": -0.12, "O260 1s": 0.1, "O140 1s": 0.07, "O258 1s": -0.03, "O221 1s": -0.04, "O207 1s": 0.0, "O219 1s": -0.02, "O198 1s": 0.02, "O208 1s": 0.0, "Si174 2p": 0.05, "Si168 2p": 0.0, "O259 1s": 0.01, "O261 1s": -0.05, "Si157 2p": 0.03, "Si152 2p": -0.07, "O191 1s": -0.08}}], "agreement_of_the_functionals_on_the_changes": {"margin": 0.1, "all methods": {"on_each_atom's_sign": {"agree": 4, "disagree": 0, "too_close_to_tell": 1}, "on_each_pair's_order": {"agree": 9, "disagree": 0, "too_close_to_tell": 1}}, "r²SCAN against HSE06": {"on_each_atom's_sign": {"agree": 4, "disagree": 0, "too_close_to_tell": 1}, "on_each_pair's_order": {"agree": 9, "disagree": 0, "too_close_to_tell": 1}, "mean_difference": -0.044, "mean_absolute_difference_as_percent_of_the_mean_size": 3.5, "mean_absolute_difference_in_changes_between_atoms_as_percent_of_their_mean_size": 1.3}, "PBEsol against HSE06": {"on_each_atom's_sign": {"agree": 4, "disagree": 0, "too_close_to_tell": 1}, "on_each_pair's_order": {"agree": 9, "disagree": 0, "too_close_to_tell": 1}, "mean_difference": -0.046, "mean_absolute_difference_as_percent_of_the_mean_size": 6.6, "mean_absolute_difference_in_changes_between_atoms_as_percent_of_their_mean_size": 6.5}}, "median minutes for one hole on 32 CPUs, with each functional starting from the last one's orbitals": {"PBEsol": 7.4, "r²SCAN": 7.7, "HSE06": 42.8}, "run_times": ["single points of the ground state in VASP, in PBEsol, then r²SCAN, then HSE06, 3 runs (260 to 261 atoms): 5,281 to 6,824 s each on 32 vCPUs (AMD EPYC).", "single points with a core hole in VASP, in PBEsol, then r²SCAN, then HSE06, 18 runs (260 to 261 atoms): 2,404 to 10,132 s each on 32 vCPUs (AMD EPYC, Intel Xeon).", "single points with a core hole in VASP, in PBEsol, then r²SCAN (260 atoms): 5,161 s on 32 vCPUs (AMD EPYC)."]}